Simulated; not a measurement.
{"formula": "GdCuO2", "space_group": "P6_3/mmc", "property": "Raman spectrum", "method": {"name": "harmonic modes at Γ, from force constants by displacements in r²SCAN", "program": "The DFT code, with our own scripts for the modes and their symmetries", "known_error": "In our tests on 11 magnets with a gap, ten of them with a U, half of 62 measured Raman lines were met within 1.2%, and nine in ten within 3.8%."}, "notes": ["Only a few kinds of bond are examined in naming a mode's motion, so it may also stretch others.", "At third order the DFT code takes a magnet only in a GGA without a U, whose gap is usually far too narrow, and the response may then be several times too large.", "The magnetic order has less symmetry than the atoms, and the modes are averaged over its domains, so any splitting that it causes is left out.", "Scattering by magnons is left out.", "The remaining notes are on the crystal's structure and ground state.", "r²SCAN binds monovalent Cu in oxides too weakly against divalent Cu and the metal, by about 0.1 eV for each Cu atom in our test against measurement. So it makes Cu₂O unstable against CuO and Cu, though the real one is stable.", "The gap in r²SCAN is typically 20 to 30% too narrow, by our tests.", "r²SCAN can choose the wrong magnetic order, or give one to a crystal that really has none."], "structure": {"cell": {"a": 3.612, "c": 11.329}, "sites": [["Gd", "2a", 0, 0, 0], ["Cu", "2c", "1/3", "2/3", 0.25], ["O", "4f", "1/3", "2/3", 0.0908]], "relaxed_in": "r²SCAN", "starting_structure": "a calculated one from the Open Quantum Materials Database"}, "values": {"lines_allowed_by_symmetry": 4, "strongest_line_cm-1": null, "strongest_line_percent_of_area": null, "strongest_line_efficiency_1e-9_per_cm_per_sr": null, "total_efficiency_1e-9_per_cm_per_sr": null, "lines": [{"frequency_cm-1": 109, "symmetry": "E2g", "kinetic_energy_and_motion": "Cu 99%; shifts CuO₂ groups"}, {"frequency_cm-1": 357, "symmetry": "E1g", "kinetic_energy_and_motion": "O 100%; turns CuO₂ groups"}, {"frequency_cm-1": 381, "symmetry": "E2g", "kinetic_energy_and_motion": "O 99%; bends CuO₂ groups"}, {"frequency_cm-1": 672, "symmetry": "A1g", "kinetic_energy_and_motion": "O 100%; stretches Cu–O symmetrically"}], "optical_modes_by_where_symmetry_allows_them": {"Raman": "A1g + E1g + 2E2g", "infrared": "2A2u + 2E1u", "neither Raman nor infrared": "2B1g + 2B2u + 2E2u"}}, "ground_state": {"method": "r²SCAN", "program": "dft", "energy_above_hull_meV_per_atom": 21, "magnetic_order": "antiferromagnetic"}, "notes_on_the_results": {"notes": ["The run for the Raman lines' strengths gave no result.", "A separate calculation of its harmonic spectrum, by frozen waves, found no imaginary mode at its own wavevectors."]}, "run_times": {"this_property": ["r²SCAN finite-difference Γ-point phonons with their ground state (32 atoms, 36 k-points, spin-polarised): 17 min on 16 vCPUs (AMD EPYC).", "PBEsol single point (32 atoms, 16 k-points, spin-polarised): 41 s on 4 vCPUs (AMD EPYC).", "PBEsol DFPT Raman tensors and χ⁽²⁾ with their ground state, stopped by an error (32 atoms, 32 k-points, spin-polarised): 14 min on 16 vCPUs (AMD EPYC).", "Together these used 8.3 vCPU-hours."]}}